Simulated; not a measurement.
{"formula": "LiGaO2", "space_group": "Pna2_1", "property": "the band gap in LAK, TASK, mTASK or HLE17, semilocal stand-ins for a hybrid", "method": {"name": "a meta-GGA made for gaps, starting from the crystal as relaxed in r²SCAN", "program": "VASP 6.6.1", "settings": {"functional": "LAK"}, "run_in": "LAK", "in_general": "Each meta-GGA is self-consistent on the ground state's structure and magnetic order, without spin–orbit coupling. In our tests against measured gaps, mean errors for s–p semiconductors and wide-gap insulators were: TASK +0.1 and −0.5 eV, mTASK +0.4 and +0.5, LAK −0.2 and −2.4, HLE17 −0.3 and −1.7, and r²SCAN −0.6 and −2.5. All were low for oxides with empty d shells, and TASK averaged −0.7 in oxides and fluorides. VASP gives the levels, and our own scripts find the band edges. Any check in GPAW calls Libxc through a wrapper of our own for LAK and HLE17, and makes some of its PAW files afresh."}, "structure": {"cell": {"a": 5.394, "b": 6.35, "c": 5.007}, "sites": [["Li", "4a", 0.0821, 0.1243, 0], ["Ga", "4a", 0.0828, 0.6261, -0.0042], ["O", "4a", 0.07, 0.6133, 0.6258], ["O", "4a", 0.0911, 0.1374, 0.6053]], "relaxed_in": "r²SCAN", "starting_structure": "a measured one from the Crystallography Open Database"}, "values": {"band_gap_in_LAK_in_eV": 4.12, "excess_of_the_least_direct_gap_over_the_band_gap_in_LAK_in_eV": 0}, "notes_on_the_results": {"notes": ["Band gap in LAK, by VASP, on the structure that r²SCAN gave: 4.12 eV, direct, at Γ.", "Band gap in r²SCAN itself, by our DFT code in the ground state: 3.97 eV, direct, at Γ."]}, "run_times": {"this_calculation": ["VASP, LAK ground state and band-edge search (16 atoms, 54 k-points): 3.0 min on 16 vCPUs (Intel Xeon)."]}}